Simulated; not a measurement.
{"formula": "Sr3Fe2O5Cl2", "space_group": "I4/mmm", "property": "electric field gradients and quadrupole couplings", "method": {"name": "r²SCAN+U (U = 2.5 eV on Fe)", "program": "dft", "known_error": "In our tests on 74 crystals, none a known magnet or with a U, 83 quadrupole couplings lay typically 10% from the measured ones, but small ones can be far off, and in four salts with nearly degenerate d orbitals Fe's Mössbauer splittings were mostly 1.6 to 3 times too large."}, "notes": ["The gradients are for atoms at rest. Vzz is the tensor's principal value of largest size. A coupling is the size of eQVzz/h, for the isotope's tabulated quadrupole moment Q (Stone, IAEA, INDC(NDS)-0833, 2021). A site's number counts its element's sites in the structure's order.", "The gradients are those of the magnetic state, whose order, uneven filling of the orbitals or slight distortion can give a site a gradient or an asymmetry that the structure's symmetry forbids. Where it makes a site's atoms differ, the largest is given. An NQR line leaves out the hyperfine field of that order, which would split it.", "The remaining notes are on the crystal's structure and ground state.", "In our tests on oxides, the gap in r²SCAN with a U missed measured ones by 0.5 eV on average, and was about as often too wide as too narrow.", "r²SCAN+U can choose the wrong magnetic order, or give one to a crystal that really has none."], "values": {"sites": {"Sr1": {"Vzz_1e21_V_per_m2": 0.26, "asymmetry": 0.0, "isotope": "87Sr", "quadrupole_coupling_size_MHz": 1.88, "highest_NQR_line_MHz": 0.314}, "Sr2": {"Vzz_1e21_V_per_m2": 0.144, "asymmetry": 0.0, "isotope": "87Sr", "quadrupole_coupling_size_MHz": 1.06, "highest_NQR_line_MHz": 0.177}, "Fe": {"Vzz_1e21_V_per_m2": 5.64, "asymmetry": 0.0}, "O1": {"Vzz_1e21_V_per_m2": 5.41, "asymmetry": 0.0, "isotope": "17O", "quadrupole_coupling_size_MHz": 3.35, "highest_NQR_line_MHz": 1.01}, "O2": {"Vzz_1e21_V_per_m2": 5.46, "asymmetry": 0.69, "isotope": "17O", "quadrupole_coupling_size_MHz": 3.38, "highest_NQR_line_MHz": 0.941}, "Cl": {"Vzz_1e21_V_per_m2": 0.91, "asymmetry": 0.0, "Vzz_axis": "along c (along its bonds to Fe and Sr)", "isotope": "35Cl", "quadrupole_coupling_size_MHz": 1.8, "highest_NQR_line_MHz": 0.901}}}, "structure": {"cell": {"a": 3.953, "c": 23.923}, "sites": [["Sr", "2a", 0, 0, 0], ["Sr", "4e", 0, 0, 0.1559], ["Fe", "4e", 0, 0, 0.4215], ["O", "2b", 0, 0, 0.5], ["O", "8g", 0, 0.5, 0.0894], ["Cl", "4e", 0, 0, 0.2959]], "relaxed_in": "r²SCAN+U (U = 2.5 eV on Fe)", "starting_structure": "a measured one from the Crystallography Open Database"}, "ground_state": {"method": "r²SCAN+U", "program": "dft", "energy_above_hull_meV_per_atom": 0, "magnetic_order": "antiferromagnetic"}, "notes_on_the_results": {"notes": ["By Löwdin's projections, Cl's p orbital along the axis of Vzz holds 1.82 electrons, and the two across it 1.82 each on average. These counts move charge from anions to cations, so they compare only between sites with like neighbours, and to about 0.03 electron. In our tests an imbalance of under 0.2 electron followed the gradient poorly."]}, "run_times": {"this_property": ["r²SCAN+U single point with electric field gradients (24 atoms, 100 k-points, spin-polarised): 27 s on 16 vCPUs (AMD EPYC).", "r²SCAN+U single point (24 atoms, 100 k-points, spin-polarised): 33 s on 16 vCPUs (AMD EPYC).", "Together these used 16 vCPU-minutes."]}}